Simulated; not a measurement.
{"formula": "Nb4CoP", "space_group": "P4/mcc", "property": "relaxed structure and formation energy", "method": {"name": "r²SCAN", "program": "dft", "known_error": "On alloys and other crystals with few anions or none in our tests, it missed measured formation enthalpies by 0.05 eV per atom and volumes by 1.5% on average. Its competing phases and elements may have used one too. Put on one zero, their energies agreed within 0.13 meV per atom in nine of ten, but about one magnetic run in fifty ended in another state."}, "notes": ["A learned potential took the relaxation's first steps, and DFT finished it. No distortion of lower symmetry was looked for, except any that an order of spins or orbitals brings, so the crystal may be unstable against one.", "The hull is built from a list of measured and predicted phases of these elements, in the same method. Most of those were relaxed by a learned potential and then loosely by DFT, which in a few left the potential's cell as it was.", "In our tests the cohesive energies of 22 transition metals missed by 0.4 eV per atom on average, and a compound carries its elements' errors in proportion.", "The states at the Fermi level are averaged over about 0.1 eV.", "Our list of phases has no other structure of this formula, so none was compared.", "r²SCAN puts the magnetic metals Cr, Fe and Co too low in energy beside many of their compounds, so one that has been made can seem unstable, most of all where that element is among its competing phases. In our tests, the formation energies of CoSb, Co₂P, Zr₂Co, HfCo₂, FeGe, FeSi and Cr₃Si lay about 0.1 to 0.2 eV per atom above measured ones, but those of Pt's alloys with Cr or Fe (CrPt₃, FePt, FePt₃ and Fe₃Pt) lay about as far below."], "values": {"formation_energy_eV_per_atom": -0.453, "energy_above_hull_meV_per_atom": 74, "cohesive_energy_eV_per_atom": 6.09, "band_gap_eV": 0.0, "states_at_fermi_level_per_eV_per_atom": 0.76, "unenhanced_sommerfeld_coefficient_mJ_per_K2_per_mol_of_atoms": 1.79, "density_g_per_cm3": 8.18, "volume_Å3_per_atom": 15.61, "magnetic_order": "none", "dimensions_of_bonding": 3, "is_polar": false, "nearest_neighbours_Å": {"Co–Co": 2.5, "P–P": 2.5, "Nb–Co": 2.58}, "neighbours": {"Nb": "2 Co at 2.58 Å, 2 P at 2.64 Å and 11 Nb at 2.80 to 3.29 Å", "Co": "2 Co at 2.50 Å and 8 Nb at 2.58 Å", "P": "2 P at 2.50 Å and 8 Nb at 2.64 Å"}, "lowest_mixture_of_other_formulas": [{"formula": "Nb3P", "space_group": "P4_2/n", "share_of_atoms": 0.667, "formation_energy_eV_per_atom": -0.727, "structure_is_from": "the Materials Project"}, {"formula": "NbCo", "space_group": "Pm-3m", "share_of_atoms": 0.333, "formation_energy_eV_per_atom": -0.127, "structure_is_from": "the Materials Project"}], "energy_above_that_mixture_meV_per_atom": 74}, "measured": ["Measured at an unlisted temperature: a = 6.118 Å and c = 4.996 Å (Dopovidi Akademii Nauk Ukrains'koi RSR, Seriya A: Fiziko-Tekhnichni ta Matematichni Nauki, page 262, 1977; COD 1533943). The relaxed volume is 0.2% larger. In the measured cell, the relaxed fractional coordinates put every atom within 0.04 Å of its measured place.", "Measured: density 8.2 g/cm³ (Nb4CoSi type, X-ray density, X-ray diffraction).", "Measured: volume 15.58 Å³/atom (diffraction)."], "structure": {"cell": {"a": 6.122, "c": 4.998}, "sites": [["Nb", "8m", 0.1576, 0.3339, 0], ["Co", "2a", 0, 0, 0.25], ["P", "2c", 0.5, 0.5, 0.25]], "relaxed_in": "r²SCAN", "before_relaxation": {"source": "a measured one from the Crystallography Open Database", "space_group": "P4/mcc", "cell": {"a": 6.118, "c": 4.996}, "sites": [["Nb", "8m", 0.162, 0.338, 0], ["Co", "2a", 0, 0, 0.25], ["P", "2c", 0.5, 0.5, 0.25]]}}, "notes_on_the_results": {"notes": ["The formation energy is relative to bcc Nb, ferromagnetic fcc Co (lower in r²SCAN than its usual form) and black P (measured enthalpies start from red P or else from white P, which lies higher).", "The relaxed crystal is itself among the listed phases, one from the Materials Project, and the Materials Project or the COD lists a sample in its space group.", "No lower state came from starting with parallel or opposed spins."]}, "run_times": {"relaxation_and_ground_state": ["r²SCAN single point, 9 runs (12 atoms): from 8 s (160 k-points, light settings) to 26 s (160 k-points, spin-polarised, light settings) on 4 vCPUs (AMD EPYC), summing to 2.2 min.", "r²SCAN single point, 4 runs (24 atoms, spin-polarised, light settings): from 12 s (96 k-points) to 15 s (80 k-points) on 16 vCPUs (AMD EPYC), summing to 53 s.", "r²SCAN relaxation (12 atoms, 180 k-points, 5 steps): 8 s on 16 vCPUs (AMD EPYC).", "r²SCAN single point with band energies (12 atoms, 250 k-points, bands at 138 k-points): 10 s on 16 vCPUs (AMD EPYC).", "Together these used 28 vCPU-minutes."]}}